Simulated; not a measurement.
{"material": "amorphous Si₀.₇Zr₀.₃O₁.₄₅N₀.₃₆ on monolayer WSe₂", "family": "amorphous insulators on monolayer channels", "design": {"channel": "WSe2", "host": "Si", "guest": "Zr", "share": 0.3, "nitrogen": 0.2}, "what": "one periodic stack of amorphous Si₀.₇Zr₀.₃O₁.₄₅N₀.₃₆ and monolayer WSe₂, with two interfaces", "formula": "W12Zr14H8N18O71Se24Si33", "method": "A stack is periodic, with one perfect trigonal prismatic sheet of 12 formula units between the two faces of a film of the insulator. The film was melted and quenched alone by the learned potential PET-MAD, with every mass set to 25 u, and four hydrogens on each face, which extra anions balance (two H₂O in an oxide). Restraints kept it within 21 Å, the anions apart, and each hydrogen on an anion near its face. That potential, with D3's dispersion, laid the sheet on the film and set the stack's height. Then r²SCAN+rVV10 relaxed its atoms for up to about eight steps at Γ, and r²SCAN at one other k-point lined up the sheet and the film's middle by the potentials at their atoms. The insulator's edges are medians over 6 cells of the glass alone, which PET-MAD quenched and r²SCAN relaxed. They are from PBE0 with 1/ε∞ of exact exchange, in one snapshot of PET-MAD's zero-point and 300 K vibrations. The sheet is cut from the 2H crystal, as r²SCAN+rVV10 relaxes that. Its edges are the free sheet's in HSE06, each moved as spin–orbit coupling moves r²SCAN's. The code is our DFT code, but for the crystal, the spin–orbit shifts and the glass's ε∞, which are VASP's.", "check_against_measurements": {"summary": "This method failed its check, against 20 barriers for holes by photoemission on MoS₂ and WS₂ of one or more layers. A change of insulator was 1.31 eV off (root mean square), where 0.5 was allowed and predicting no change gives 1.28. The values were 1.0 eV off, and the worst, one each of TiO₂ and ZnO, 2.5 eV. Three changes of channel on silica were 0.95 eV off, against 0.57. Six conduction edges by internal photoemission were from 0.4 eV too low to 1.4 eV too high. These figures are from before hydrogen was tethered to the anions in the melt. The channel's gap, which the barrier for electrons subtracts, is unchecked, as are the density, the permittivity and the bonds.", "properties": {}}, "caveats": ["The barriers rest on the dipoles of the film's faces, which the potential and the assumed amount of hydrogen set, and the standard errors leave that out. The potential feels no long-range field, and nothing keeps a film unpolarised. So a stack's barriers are for the film's middle, between faces whose own can differ by 2 eV. An insulator that is grown on a sheet may meet it quite differently, and its screening of the sheet's gap isn't included.", "A stack has a gap if r²SCAN gives it over 0.3 eV at its one k-point. The others are averaged in, and the mean is unsound if they are the majority.", "By our own rule, a cell is partly crystallised if its cations' strongest Bragg peak is over half a perfect crystal's. Glassy ones have 0.15 to 0.4 of it, and some lie between.", "The hybrid's gaps of these glasses can miss those of real films by about 2 eV either way. Silica's is 9.9 eV against a measured 8.9 (Afanas'ev and Stesmans, 2000).", "The quick quench leaves defects in some films, such as molecules of water, or silicon with under four anions."], "against_photoemission": "This very pair wasn't compared. In the check's SiO₂ on multilayer WSe₂, the insulator's conduction edge over the channel's valence edge is 0.41 eV below one group's measured value. Nitrogen moves the valence edge, and this design may miss by another amount.", "this_stack": {"electron_barrier_ev": 1.702, "hole_barrier_ev": 3.025, "r2scan_gap_at_one_k_point_ev": 2.305}, "mean_of_all_stacks": {"electron_barrier_ev": 1.341, "hole_barrier_ev": 3.385, "percent_with_a_gap": 93.75}, "partly_crystallised": false, "strongest_bragg_peak_of_the_cations": 0.219, "closest_pair_across_without_hydrogen": {"atoms": "Se–O", "angstrom": 3.27}, "hydrogens_on_no_anion": 0, "oxygens_with_two_or_more_hydrogens": 0, "silicons_with_under_four_anions": 1, "quench_ps": 14.1, "structure_from_learned_potential": {"lattice_angstrom": [[11.424, 0.0, 0.0], [-5.712, 9.894, 0.0], [0.0, 0.0, 29.054]], "sites_fractional": [["W", 0.159, 0.677, 0.0572], ["Se", 0.8257, 0.3438, 0.0004], ["Se", 0.8276, 0.3459, 0.1153], ["W", 0.3265, 0.0111, 0.0573], ["Se", 0.9924, 0.6772, 0.9997], ["Se", 0.9931, 0.6781, 0.1144], ["W", 0.1595, 0.1786, 0.0569], ["Se", 0.8245, 0.8441, 0.0007], ["Se", 0.8262, 0.8434, 0.115], ["W", 0.3261, 0.5105, 0.0573], ["Se", 0.9914, 0.1764, 1.0], ["Se", 0.9939, 0.1783, 0.1149], ["W", 0.4919, 0.8432, 0.0581], ["Se", 0.1591, 0.5101, 0.0001], ["Se", 0.1596, 0.5109, 0.1145], ["W", 0.4928, 0.3445, 0.0576], ["Se", 0.1594, 0.0103, 1.0], ["Se", 0.1582, 0.0114, 0.1134], ["W", 0.6589, 0.6772, 0.0578], ["Se", 0.3269, 0.3445, 0.9998], ["Se", 0.3257, 0.3441, 0.1146], ["W", 0.8268, 0.011, 0.0583], ["Se", 0.493, 0.678, 0.0003], ["Se", 0.492, 0.6764, 0.115], ["W", 0.6597, 0.1798, 0.0587], ["Se", 0.3267, 0.8442, 0.0004], ["Se", 0.325, 0.8435, 0.1145], ["W", 0.8261, 0.5108, 0.0575], ["Se", 0.4936, 0.178, 0.0006], ["Se", 0.4913, 0.1776, 0.1152], ["W", 0.9915, 0.8434, 0.057], ["Se", 0.6597, 0.5112, 0.0003], ["Se", 0.6597, 0.5107, 0.1149], ["W", 0.9925, 0.3438, 0.0575], ["Se", 0.6592, 0.013, 0.0029], ["Se", 0.6592, 0.0108, 0.1154], ["O", 0.7832, 0.7251, 0.4434], ["O", 0.4117, 0.2261, 0.4216], ["O", 0.5334, 0.5574, 0.463], ["O", 0.2633, 0.6082, 0.8584], ["O", 0.5902, 0.8075, 0.4355], ["O", 0.8708, 0.2055, 0.7216], ["Zr", 0.442, 0.8409, 0.3982], ["Si", 0.0433, 0.0105, 0.5647], ["Si", 0.1911, 0.9391, 0.4886], ["O", 0.6598, 0.2735, 0.4265], ["N", 0.9783, 0.5102, 0.7113], ["O", 0.9436, 0.532, 0.3324], ["Si", 0.0231, 0.2501, 0.5968], ["O", 0.8776, 0.9458, 0.5726], ["O", 0.082, 0.3499, 0.6409], ["Si", 0.8011, 0.625, 0.8169], ["N", 0.9574, 0.9008, 0.9009], ["O", 0.7143, 0.4785, 0.4834], ["O", 0.6057, 0.6358, 0.669], ["Si", 0.7707, 0.3847, 0.4619], ["Si", 0.5299, 0.0026, 0.6272], ["O", 0.8197, 0.3049, 0.4945], ["Si", 0.2038, 0.4835, 0.8217], ["Zr", 0.2169, 0.8637, 0.6096], ["Si", 0.4928, 0.673, 0.4671], ["Si", 0.6755, 0.567, 0.4491], ["O", 0.0553, 0.2967, 0.4861], ["O", 0.8497, 0.6239, 0.8707], ["N", 0.8429, 0.0493, 0.3794], ["Si", 0.0268, 0.4519, 0.34], ["O", 0.5739, 0.33, 0.6821], ["O", 0.473, 0.0208, 0.4209], ["O", 0.19, 0.0014, 0.4368], ["Si", 0.2512, 0.1689, 0.4312], ["O", 0.8819, 0.3026, 0.352], ["O", 0.3906, 0.9299, 0.6624], ["O", 0.6316, 0.9353, 0.6168], ["O", 0.88, 0.3652, 0.7939], ["O", 0.1039, 0.755, 0.6666], ["O", 0.0137, 0.1781, 0.3207], ["N", 0.052, 0.5343, 0.4967], ["O", 0.5011, 0.6382, 0.7538], ["Si", 0.9316, 0.8991, 0.7663], ["O", 0.0741, 0.9531, 0.5172], ["Si", 0.4287, 0.2987, 0.7011], ["Zr", 0.0879, 0.6372, 0.4297], ["O", 0.8524, 0.6724, 0.6806], ["N", 0.6564, 0.8258, 0.8229], ["Zr", 0.7587, 0.4169, 0.3605], ["O", 0.3361, 0.4663, 0.8093], ["Si", 0.6115, 0.9326, 0.8455], ["N", 0.1912, 0.7925, 0.4856], ["Si", 0.2907, 0.5336, 0.3913], ["N", 0.1311, 0.5013, 0.3859], ["Si", 0.79, 0.9664, 0.6153], ["Zr", 0.2306, 0.9341, 0.7154], ["O", 0.6671, 0.713, 0.3469], ["N", 0.0808, 0.3172, 0.8238], ["O", 0.3435, 0.4261, 0.3932], ["O", 0.8774, 0.4765, 0.4219], ["O", 0.4206, 0.3406, 0.3141], ["Si", 0.4705, 0.4969, 0.7801], ["Zr", 0.5101, 0.5146, 0.3508], ["O", 0.1302, 0.564, 0.7901], ["Zr", 0.6566, 0.3511, 0.6197], ["O", 0.9454, 0.0367, 0.7913], ["O", 0.1726, 0.8553, 0.297], ["O", 0.3373, 0.0633, 0.5095], ["N", 0.5551, 0.2077, 0.3466], ["O", 0.3278, 0.1348, 0.7058], ["Si", 0.7587, 0.742, 0.6844], ["O", 0.7548, 0.1195, 0.2921], ["Si", 0.1744, 0.2881, 0.5146], ["O", 0.3452, 0.631, 0.4408], ["O", 0.0914, 0.4391, 0.2919], ["O", 0.12, 0.794, 0.8642], ["Si", 0.1483, 0.6722, 0.528], ["O", 0.2817, 0.4398, 0.5324], ["Si", 0.9749, 0.7879, 0.8699], ["Si", 0.4962, 0.5163, 0.6353], ["O", 0.6421, 0.4919, 0.3977], ["O", 0.5319, 0.9219, 0.3413], ["O", 0.4057, 0.6408, 0.3554], ["Zr", 0.7739, 0.8397, 0.3926], ["N", 0.1033, 0.1859, 0.5632], ["Si", 0.9701, 0.5078, 0.769], ["N", 0.6394, 0.5775, 0.8017], ["N", 0.8591, 0.4683, 0.6337], ["N", 0.9025, 0.8045, 0.8162], ["O", 0.5774, 0.4681, 0.6025], ["Si", 0.9789, 0.3706, 0.5098], ["Zr", 0.8934, 0.2014, 0.7884], ["O", 0.1305, 0.9778, 0.6031], ["Zr", 0.5593, 0.0601, 0.2989], ["O", 0.9828, 0.9345, 0.3623], ["Si", 0.285, 0.9426, 0.259], ["O", 0.0888, 0.7205, 0.5703], ["O", 0.4187, 0.5789, 0.6051], ["O", 0.3866, 0.387, 0.6664], ["O", 0.743, 0.0828, 0.8331], ["O", 0.2622, 0.6545, 0.5587], ["O", 0.8832, 0.1311, 0.6221], ["Si", 0.0092, 0.0891, 0.3668], ["Si", 0.4535, 0.1008, 0.5462], ["O", 0.2617, 0.8596, 0.7695], ["N", 0.4562, 0.9159, 0.8419], ["O", 0.6887, 0.4978, 0.3117], ["N", 0.4078, 0.1038, 0.2707], ["O", 0.2796, 0.0873, 0.35], ["O", 0.21, 0.9151, 0.2097], ["O", 0.1372, 0.176, 0.3996], ["O", 0.8963, 0.5923, 0.7838], ["Zr", 0.2528, 0.7654, 0.8297], ["Si", 0.8602, 0.1549, 0.3345], ["Zr", 0.8549, 0.945, 0.8573], ["O", 0.3993, 0.8846, 0.2581], ["Si", 0.4061, 0.1927, 0.318], ["N", 0.7761, 0.8047, 0.7395], ["Si", 0.5112, 0.1701, 0.4049], ["Si", 0.6481, 0.7283, 0.7792], ["O", 0.6383, 0.1612, 0.6369], ["O", 0.0083, 0.7361, 0.4015], ["O", 0.5695, 0.2486, 0.5541], ["O", 0.4799, 0.6939, 0.5209], ["Si", 0.9458, 0.603, 0.6714], ["N", 0.6751, 0.9281, 0.9013], ["O", 0.4376, 0.3624, 0.7525], ["O", 0.9736, 0.3324, 0.5638], ["N", 0.4245, 0.9743, 0.5797], ["Zr", 0.9154, 0.334, 0.6703], ["O", 0.2457, 0.2323, 0.4804], ["Zr", 0.1439, 0.8848, 0.3634], ["O", 0.0594, 0.9256, 0.7357], ["O", 0.2515, 0.7899, 0.387], ["O", 0.8094, 0.8773, 0.6539], ["Si", 0.3597, 0.5891, 0.5559], ["H", 0.1105, 0.3657, 0.2909], ["H", 0.3676, 0.7927, 0.268], ["H", 0.2511, 0.9851, 0.1868], ["H", 0.7597, 0.5818, 0.2994], ["H", 0.4655, 0.0051, 0.831], ["H", 0.1314, 0.2648, 0.8256], ["H", 0.6906, 0.003, 0.9236], ["H", 0.6251, 0.8392, 0.9187]]}, "structure_after_r2scan": {"lattice_angstrom": [[11.424, 0.0, 0.0], [-5.712, 9.894, 0.0], [0.0, 0.0, 29.054]], "sites_fractional": [["W", 0.145, 0.7197, 0.0581], ["Se", 0.8119, 0.3869, 0.001], ["Se", 0.8129, 0.3877, 0.1161], ["W", 0.3126, 0.0534, 0.0582], ["Se", 0.9786, 0.72, 0.0005], ["Se", 0.9791, 0.7201, 0.1159], ["W", 0.1456, 0.2205, 0.0582], ["Se", 0.8123, 0.8866, 0.0015], ["Se", 0.8125, 0.8863, 0.1162], ["W", 0.3119, 0.5533, 0.0582], ["Se", 0.9781, 0.2195, 0.0009], ["Se", 0.9795, 0.2206, 0.116], ["W", 0.4786, 0.8863, 0.0584], ["Se", 0.1449, 0.553, 0.0006], ["Se", 0.1454, 0.5535, 0.1157], ["W", 0.4785, 0.3868, 0.0584], ["Se", 0.1453, 0.0529, 0.0007], ["Se", 0.1454, 0.0538, 0.1153], ["W", 0.6454, 0.7201, 0.0587], ["Se", 0.3122, 0.3868, 0.0006], ["Se", 0.3119, 0.387, 0.1157], ["W", 0.8125, 0.0533, 0.059], ["Se", 0.4792, 0.7202, 0.0009], ["Se", 0.4782, 0.7197, 0.1159], ["W", 0.6454, 0.2215, 0.0589], ["Se", 0.3122, 0.8865, 0.0006], ["Se", 0.3123, 0.886, 0.1154], ["W", 0.8127, 0.5539, 0.0584], ["Se", 0.4792, 0.2205, 0.0009], ["Se", 0.478, 0.2202, 0.1161], ["W", 0.9787, 0.886, 0.0583], ["Se", 0.6457, 0.5538, 0.0009], ["Se", 0.6455, 0.5532, 0.1159], ["W", 0.9786, 0.3866, 0.0584], ["Se", 0.6456, 0.0551, 0.0021], ["Se", 0.645, 0.0535, 0.1162], ["O", 0.7836, 0.7066, 0.4444], ["O", 0.4169, 0.2121, 0.4212], ["O", 0.5325, 0.5431, 0.4622], ["O", 0.2636, 0.5922, 0.8597], ["O", 0.5913, 0.7939, 0.4343], ["O", 0.8871, 0.2013, 0.7193], ["Zr", 0.4448, 0.8251, 0.394], ["Si", 0.0474, 0.9989, 0.5642], ["Si", 0.1942, 0.9268, 0.4886], ["O", 0.6648, 0.2602, 0.4237], ["N", 0.9895, 0.5054, 0.711], ["O", 0.9458, 0.5177, 0.3323], ["Si", 0.0286, 0.2381, 0.5959], ["O", 0.8821, 0.9328, 0.5728], ["O", 0.0944, 0.3438, 0.6379], ["Si", 0.8076, 0.6125, 0.8167], ["N", 0.9548, 0.8779, 0.9035], ["O", 0.7106, 0.4581, 0.4826], ["O", 0.6099, 0.6259, 0.6705], ["Si", 0.7725, 0.3695, 0.4607], ["Si", 0.5344, 0.9912, 0.6272], ["O", 0.823, 0.2896, 0.4924], ["Si", 0.2077, 0.4695, 0.8224], ["Zr", 0.2218, 0.8533, 0.6103], ["Si", 0.4947, 0.6612, 0.4667], ["Si", 0.6731, 0.5488, 0.449], ["O", 0.0617, 0.2873, 0.4852], ["O", 0.8545, 0.6068, 0.8702], ["N", 0.8441, 0.0345, 0.3802], ["Si", 0.0286, 0.4373, 0.3403], ["O", 0.5828, 0.3219, 0.6827], ["O", 0.4798, 0.0068, 0.4177], ["O", 0.1948, 0.9885, 0.4364], ["Si", 0.2559, 0.1561, 0.4302], ["O", 0.8835, 0.2888, 0.3525], ["O", 0.3961, 0.9184, 0.6624], ["O", 0.6381, 0.926, 0.6167], ["O", 0.8883, 0.3554, 0.7927], ["O", 0.1093, 0.7487, 0.6676], ["O", 0.0129, 0.1635, 0.3209], ["N", 0.0527, 0.5214, 0.4971], ["O", 0.5072, 0.6318, 0.7564], ["Si", 0.937, 0.8889, 0.7683], ["O", 0.0756, 0.9407, 0.5162], ["Si", 0.4363, 0.2895, 0.7012], ["Zr", 0.0895, 0.6256, 0.43], ["O", 0.8572, 0.6638, 0.6821], ["N", 0.6648, 0.8158, 0.8271], ["Zr", 0.7609, 0.4038, 0.3597], ["O", 0.3412, 0.454, 0.8101], ["Si", 0.6188, 0.9274, 0.845], ["N", 0.1922, 0.7792, 0.4856], ["Si", 0.2916, 0.52, 0.3922], ["N", 0.1327, 0.4887, 0.3863], ["Si", 0.796, 0.9555, 0.6157], ["Zr", 0.2346, 0.9235, 0.7168], ["O", 0.6698, 0.703, 0.3487], ["N", 0.0838, 0.3042, 0.8242], ["O", 0.3465, 0.414, 0.393], ["O", 0.8792, 0.4658, 0.4214], ["O", 0.4214, 0.331, 0.3139], ["Si", 0.4771, 0.4882, 0.781], ["Zr", 0.5121, 0.5036, 0.3505], ["O", 0.1381, 0.5523, 0.79], ["Zr", 0.6641, 0.3417, 0.6202], ["O", 0.9515, 0.0261, 0.7942], ["O", 0.1791, 0.845, 0.2973], ["O", 0.3395, 0.0501, 0.5099], ["N", 0.5561, 0.196, 0.3444], ["O", 0.3349, 0.1259, 0.7055], ["Si", 0.7631, 0.7332, 0.6862], ["O", 0.7532, 0.1031, 0.2938], ["Si", 0.1804, 0.2772, 0.5136], ["O", 0.346, 0.6169, 0.4414], ["O", 0.0936, 0.4244, 0.2923], ["O", 0.1242, 0.7805, 0.8658], ["Si", 0.1523, 0.6596, 0.5282], ["O", 0.2887, 0.4283, 0.5316], ["Si", 0.9774, 0.7705, 0.8713], ["Si", 0.5041, 0.507, 0.6357], ["O", 0.6413, 0.477, 0.3972], ["O", 0.5096, 0.9044, 0.3338], ["O", 0.4072, 0.6301, 0.3564], ["Zr", 0.7796, 0.8257, 0.3943], ["N", 0.1074, 0.1737, 0.5616], ["Si", 0.9793, 0.499, 0.7688], ["N", 0.6452, 0.5673, 0.8027], ["N", 0.8671, 0.4612, 0.6343], ["N", 0.9086, 0.7921, 0.8174], ["O", 0.5879, 0.4611, 0.6031], ["Si", 0.9813, 0.3568, 0.5092], ["Zr", 0.8976, 0.1898, 0.7865], ["O", 0.1363, 0.968, 0.6022], ["Zr", 0.5569, 0.0485, 0.2926], ["O", 0.9871, 0.9224, 0.3622], ["Si", 0.2789, 0.9383, 0.2568], ["O", 0.0959, 0.7098, 0.571], ["O", 0.4264, 0.5686, 0.6048], ["O", 0.3933, 0.3756, 0.6657], ["O", 0.7346, 0.0753, 0.8253], ["O", 0.2666, 0.6403, 0.5578], ["O", 0.8923, 0.1196, 0.6224], ["Si", 0.0109, 0.0758, 0.3669], ["Si", 0.4563, 0.0897, 0.5467], ["O", 0.2609, 0.8445, 0.7704], ["N", 0.4588, 0.8995, 0.8433], ["O", 0.6899, 0.4866, 0.3118], ["N", 0.4041, 0.0966, 0.2698], ["O", 0.2816, 0.0779, 0.3503], ["O", 0.1858, 0.9187, 0.2124], ["O", 0.1393, 0.1627, 0.3997], ["O", 0.9036, 0.5825, 0.7829], ["Zr", 0.2562, 0.7509, 0.8312], ["Si", 0.8591, 0.1396, 0.3356], ["Zr", 0.865, 0.9356, 0.8605], ["O", 0.3935, 0.8838, 0.2473], ["Si", 0.4069, 0.1833, 0.3176], ["N", 0.781, 0.7963, 0.7414], ["Si", 0.5149, 0.1556, 0.4027], ["Si", 0.6543, 0.72, 0.782], ["O", 0.6415, 0.1502, 0.6361], ["O", 0.0109, 0.7246, 0.401], ["O", 0.5718, 0.2379, 0.554], ["O", 0.4861, 0.6835, 0.5207], ["Si", 0.9517, 0.5964, 0.6721], ["N", 0.6952, 0.9471, 0.9008], ["O", 0.444, 0.3555, 0.752], ["O", 0.9717, 0.3144, 0.5628], ["N", 0.4295, 0.9626, 0.5795], ["Zr", 0.9315, 0.3327, 0.6695], ["O", 0.2512, 0.221, 0.4793], ["Zr", 0.1492, 0.8739, 0.3634], ["O", 0.0646, 0.9179, 0.737], ["O", 0.254, 0.7769, 0.388], ["O", 0.8149, 0.8673, 0.6548], ["Si", 0.366, 0.5772, 0.5557], ["H", 0.1091, 0.3487, 0.2906], ["H", 0.3639, 0.7898, 0.2529], ["H", 0.2185, 0.9897, 0.1898], ["H", 0.7592, 0.5673, 0.297], ["H", 0.4641, 0.99, 0.8369], ["H", 0.1332, 0.2508, 0.8263], ["H", 0.7141, 0.0312, 0.9187], ["H", 0.6448, 0.8667, 0.9223]]}, "definitions": "The barrier for holes is the channel's valence edge less the insulator's, and that for electrons is the insulator's conduction edge less the channel's. By our own rule, the glass's valence edge passes over one filled level for every 20 anions, which in oxides usually puts it 0.2 to 0.7 eV under the highest, and with nitrogen can put it further. Its conduction edge passes over up to as many empty levels that are spread over fewer than ten atoms.", "run_times": ["r²SCAN and HSE06 on the channel in our DFT code, 2 runs (3 to 12 atoms): 24 to 45 s each on 16 vCPUs (AMD EPYC, Intel Xeon).", "melt, quench and vibrations of the glass with PET-MAD, 6 runs (113 atoms): 938 to 1,040 s each on 4 vCPUs (Intel Xeon).", "r²SCAN relaxation of the glass in our DFT code, 6 runs (113 atoms): 189 to 367 s each on 16 vCPUs (AMD EPYC).", "levels of the glass in our DFT code, once with HSE06 and twice with dielectric-dependent PBE0, 6 runs (113 atoms): 261 to 456 s each on 16 vCPUs (AMD EPYC, Intel Xeon).", "melt and quench of the film with PET-MAD, 16 runs (144 atoms): 1,112 to 2,999 s each on 4 vCPUs (AMD EPYC, Intel Xeon).", "relaxation of the sheet on the film with PET-MAD and D3, 16 runs (180 atoms): 383 to 967 s each on 4 vCPUs (AMD EPYC, Intel Xeon).", "r²SCAN+rVV10 relaxation of the stack in our DFT code, 16 runs (180 atoms): 77 to 222 s each on 16 vCPUs (AMD EPYC, Intel Xeon)."]}